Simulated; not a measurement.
{"series": "Ions by the loss of Me from SiMe2(NMe2)ₙ, in the gas", "what_changes": "the number of NMe2 ligands, n", "about": "These values are gathered from the members' own records, and the series may have further members that aren't given here. A pair of members is compared in the methods that have both. The methods disagree on it if two put it in opposite orders, each by more than any stated margin, and it's otherwise too close to tell if one is within that margin. Signs are counted likewise. A percentage is null where the mean size is within the margin. Agreement between methods doesn't show that they're right.", "quantities": [{"quantity": "the threshold at 0 K of dissociative attachment, with the electron on what is lost, in eV", "methods_and_checks": ["A threshold is the least energy that an electron has to bring for the parts at rest, with no barrier or resonance calculated, and a negative one means that the step gives out energy. Single points in PySCF, in a triple-zeta basis with diffuse functions (quadruple zeta for CCSD(T)), on ωB97X-D3(BJ) structures, with a shared spin–orbit shift and, unless the value is vertical, zero-point energy. A member may never have been made. Each ion has the lowest form that any start reached. Other isomers weren't searched for, and may lie lower. Thresholds of attachment aren't checked against measurements."], "members": [{"member": "e⁻ + SiMe2 → SiMe + CH3⁻", "ωB97M-V": 3.17, "PBE0-D3(BJ)": 3.13, "r²SCAN-D4": 3.04, "B2GP-PLYP-D3(BJ)": 3.11, "CCSD(T)": 3.08}, {"member": "e⁻ + SiMe2(NMe2) → SiMe(NMe2) + CH3⁻", "ωB97M-V": 1.89, "PBE0-D3(BJ)": 2.24, "r²SCAN-D4": 2.24, "B2GP-PLYP-D3(BJ)": 2.07, "CCSD(T)": 1.93}, {"member": "e⁻ + SiMe2(NMe2)2 → SiMe(NMe2)2 + CH3⁻", "ωB97M-V": 3.96, "PBE0-D3(BJ)": 3.84, "r²SCAN-D4": 3.7, "B2GP-PLYP-D3(BJ)": 3.88, "CCSD(T)": 3.86}], "agreement": {"margin": 0.05, "all methods": {"on_each_member's_sign": {"agree": 3, "disagree": 0}, "on_each_pair's_order": {"agree": 3, "disagree": 0}}, "PBE0-D3(BJ) against ωB97M-V": {"on_each_member's_sign": {"agree": 3, "disagree": 0}, "on_each_pair's_order": {"agree": 3, "disagree": 0}, "mean_difference": 0.0633, "mean_absolute_difference_as_percent_of_the_mean_size": 5.7, "mean_absolute_difference_in_changes_between_members_as_percent_of_their_mean_size": 22.7}, "r²SCAN-D4 against ωB97M-V": {"on_each_member's_sign": {"agree": 3, "disagree": 0}, "on_each_pair's_order": {"agree": 3, "disagree": 0}, "mean_difference": -0.0133, "mean_absolute_difference_as_percent_of_the_mean_size": 8.2, "mean_absolute_difference_in_changes_between_members_as_percent_of_their_mean_size": 29.5}, "B2GP-PLYP-D3(BJ) against ωB97M-V": {"on_each_member's_sign": {"agree": 3, "disagree": 0}, "on_each_pair's_order": {"agree": 3, "disagree": 0}, "mean_difference": 0.0133, "mean_absolute_difference_as_percent_of_the_mean_size": 3.5, "mean_absolute_difference_in_changes_between_members_as_percent_of_their_mean_size": 12.6}, "CCSD(T) against ωB97M-V": {"on_each_member's_sign": {"agree": 3, "disagree": 0}, "on_each_pair's_order": {"agree": 3, "disagree": 0}, "mean_difference": -0.05, "mean_absolute_difference_as_percent_of_the_mean_size": 2.5, "mean_absolute_difference_in_changes_between_members_as_percent_of_their_mean_size": 6.8}}}, {"quantity": "the threshold at 0 K of dissociative ionisation, in eV", "methods_and_checks": ["A threshold is the least energy that an electron has to bring for the parts at rest, with no barrier or resonance calculated, and a negative one means that the step gives out energy. Single points in PySCF, in a triple-zeta basis with diffuse functions (quadruple zeta for CCSD(T)), on ωB97X-D3(BJ) structures, with a shared spin–orbit shift and, unless the value is vertical, zero-point energy. A member may never have been made. Each ion has the lowest form that any start reached. Other isomers weren't searched for, and may lie lower. The check that follows covers only the members that are marked as within it. On 16 measured thresholds of dissociative ionisation (of halomethanes, three hydrides and three carbonyls), ωB97M-V is off by a mean of 0.25 eV (2.1%), which passes the limit of 3% that was set beforehand, as do its trends."], "members": [{"member": "e⁻ + SiMe2 → SiMe⁺ + CH3 + 2 e⁻", "ωB97M-V": 10.01, "PBE0-D3(BJ)": 10.15, "r²SCAN-D4": 10.08, "B2GP-PLYP-D3(BJ)": 10.01, "CCSD(T)": 10.15}, {"member": "e⁻ + SiMe2(NMe2)2 → SiMe(NMe2)2⁺ + CH3 + 2 e⁻", "ωB97M-V": 9.02, "PBE0-D3(BJ)": 8.96, "r²SCAN-D4": 8.8, "B2GP-PLYP-D3(BJ)": 8.88, "CCSD(T)": 9.0}], "agreement": {"margin": 0.05, "all methods": {"on_each_member's_sign": {"agree": 2, "disagree": 0}, "on_each_pair's_order": {"agree": 1, "disagree": 0}}, "PBE0-D3(BJ) against ωB97M-V": {"on_each_member's_sign": {"agree": 2, "disagree": 0}, "on_each_pair's_order": {"agree": 1, "disagree": 0}, "mean_difference": 0.04, "mean_absolute_difference_as_percent_of_the_mean_size": 1.1, "mean_absolute_difference_in_changes_between_members_as_percent_of_their_mean_size": 20.2}, "r²SCAN-D4 against ωB97M-V": {"on_each_member's_sign": {"agree": 2, "disagree": 0}, "on_each_pair's_order": {"agree": 1, "disagree": 0}, "mean_difference": -0.075, "mean_absolute_difference_as_percent_of_the_mean_size": 1.5, "mean_absolute_difference_in_changes_between_members_as_percent_of_their_mean_size": 29.3}, "B2GP-PLYP-D3(BJ) against ωB97M-V": {"on_each_member's_sign": {"agree": 2, "disagree": 0}, "on_each_pair's_order": {"agree": 1, "disagree": 0}, "mean_difference": -0.07, "mean_absolute_difference_as_percent_of_the_mean_size": 0.7, "mean_absolute_difference_in_changes_between_members_as_percent_of_their_mean_size": 14.1}, "CCSD(T) against ωB97M-V": {"on_each_member's_sign": {"agree": 2, "disagree": 0}, "on_each_pair's_order": {"agree": 1, "disagree": 0}, "mean_difference": 0.06, "mean_absolute_difference_as_percent_of_the_mean_size": 0.8, "mean_absolute_difference_in_changes_between_members_as_percent_of_their_mean_size": 16.2}}}, {"quantity": "the threshold at 0 K of dissociative attachment, with the electron on what remains, in eV", "methods_and_checks": ["A threshold is the least energy that an electron has to bring for the parts at rest, with no barrier or resonance calculated, and a negative one means that the step gives out energy. Single points in PySCF, in a triple-zeta basis with diffuse functions (quadruple zeta for CCSD(T)), on ωB97X-D3(BJ) structures, with a shared spin–orbit shift and, unless the value is vertical, zero-point energy. A member may never have been made. Each ion has the lowest form that any start reached. Other isomers weren't searched for, and may lie lower. Thresholds of attachment aren't checked against measurements."], "members": [{"member": "e⁻ + SiMe2 → SiMe⁻ + CH3", "ωB97M-V": 2.52, "PBE0-D3(BJ)": 2.16, "r²SCAN-D4": 1.91, "B2GP-PLYP-D3(BJ)": 2.31, "CCSD(T)": 2.3}, {"member": "e⁻ + SiMe2(NMe2)2 → SiMe(NMe2)2⁻ + CH3", "ωB97M-V": 2.99, "PBE0-D3(BJ)": 2.98, "r²SCAN-D4": 2.8, "B2GP-PLYP-D3(BJ)": 2.99, "CCSD(T)": 2.93}], "agreement": {"margin": 0.05, "all methods": {"on_each_member's_sign": {"agree": 2, "disagree": 0}, "on_each_pair's_order": {"agree": 1, "disagree": 0}}, "PBE0-D3(BJ) against ωB97M-V": {"on_each_member's_sign": {"agree": 2, "disagree": 0}, "on_each_pair's_order": {"agree": 1, "disagree": 0}, "mean_difference": -0.185, "mean_absolute_difference_as_percent_of_the_mean_size": 6.7, "mean_absolute_difference_in_changes_between_members_as_percent_of_their_mean_size": 74.5}, "r²SCAN-D4 against ωB97M-V": {"on_each_member's_sign": {"agree": 2, "disagree": 0}, "on_each_pair's_order": {"agree": 1, "disagree": 0}, "mean_difference": -0.4, "mean_absolute_difference_as_percent_of_the_mean_size": 14.5, "mean_absolute_difference_in_changes_between_members_as_percent_of_their_mean_size": 89.4}, "B2GP-PLYP-D3(BJ) against ωB97M-V": {"on_each_member's_sign": {"agree": 2, "disagree": 0}, "on_each_pair's_order": {"agree": 1, "disagree": 0}, "mean_difference": -0.105, "mean_absolute_difference_as_percent_of_the_mean_size": 3.8, "mean_absolute_difference_in_changes_between_members_as_percent_of_their_mean_size": 44.7}, "CCSD(T) against ωB97M-V": {"on_each_member's_sign": {"agree": 2, "disagree": 0}, "on_each_pair's_order": {"agree": 1, "disagree": 0}, "mean_difference": -0.14, "mean_absolute_difference_as_percent_of_the_mean_size": 5.1, "mean_absolute_difference_in_changes_between_members_as_percent_of_their_mean_size": 34.0}}}]}